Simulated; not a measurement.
{"formula": "YTiSi2O7", "space_group": "C2", "property": "electronic permittivity and Born charges", "method": {"name": "HSE06 perturbation theory, with the ions held, on the structure from r²SCAN+U (U = 1.4 eV on Ti), in its magnetic order", "program": "dft", "known_error": "In our tests of HSE06 on 15 magnetic insulators, beside four in which it gave no value or didn't finish, the electronic permittivity was typically 6% from the measured one, and no crystal's mean error was much over 10%, except in two compounds of Eu, whose values were 20 and 51% too high."}, "notes": ["The indices and the reflectance, at normal incidence, hold well below the gap and above the vibrations, and the polarisability is by Clausius and Mossotti's relation. A single permittivity is a mean over directions, and the single index and the reflectance follow from the mean electronic permittivity. The principal indices are listed lowest first, and the birefringence is their spread.", "Tensors have x along a and y in the plane of a and b, and a Born tensor is that of the atom at its site's listed position, with a row for each direction of the field. An element's sites are numbered in the structure's order.", "The structure's stability wasn't tested in HSE06.", "The remaining notes are on the crystal's structure and ground state.", "r²SCAN+U can choose the wrong magnetic order, or give one to a crystal that really has none.", "A U can give moments to a compound with one d electron that really has none, as it does the metal SrVO₃, and VO₂, whose ions really pair."], "caution": "The crystal's structure or ground state is in some doubt; see the notes after the results.", "structure": {"cell": {"a": 6.653, "b": 8.604, "c": 4.641, "beta": 100.57}, "sites": [["Y", "2a", 0, 0, 0], ["Ti", "2a", 0, 0.614, 0], ["Si", "4c", 0.2206, 0.293, 0.4142], ["O", "2b", 0, 0.2433, 0.5], ["O", "4c", 0.1187, 0.8003, 0.2797], ["O", "4c", 0.2104, 0.453, 0.228], ["O", "4c", 0.2354, 0.6463, 0.791]], "relaxed_in": "r²SCAN+U (U = 1.4 eV on Ti)", "starting_structure": "a calculated one from the Alexandria database"}, "values": {"electronic_permittivity": 3.21, "refractive_index": 1.79, "principal_refractive_indices": [1.764, 1.792, 1.817], "birefringence": 0.053, "reflectance_below_the_gap": 0.08, "electronic_polarisability_Å3_per_formula_unit": 13.2, "electronic_permittivity_tensor": [[3.3, 0, 0.01], [0, 3.21, 0], [0.01, 0, 3.11]], "born_charges_e": [{"site": "Y", "mean": 3.74, "tensor": [[4.02, 0, 0.27], [0, 3.92, 0], [0.21, 0, 3.27]]}, {"site": "Ti", "mean": 3.7, "tensor": [[4.15, 0, -0.23], [0, 3.56, 0], [-0.14, 0, 3.37]]}, {"site": "Si", "mean": 3.56, "tensor": [[3.55, -0.01, -0.06], [0.01, 3.39, -0.09], [-0.14, -0.04, 3.75]]}, {"site": "O1", "mean": -2.01, "tensor": [[-3.08, 0, 0.53], [0, -1.39, 0], [0.51, 0, -1.54]]}, {"site": "O2", "mean": -2.08, "tensor": [[-1.67, 0.02, -0.62], [-0.03, -2.03, -0.02], [-0.62, 0, -2.53]]}, {"site": "O3", "mean": -2.06, "tensor": [[-1.94, 0.27, 0], [0.3, -2.37, 0.84], [-0.02, 0.8, -1.86]]}, {"site": "O4", "mean": -2.14, "tensor": [[-2.48, -0.02, 0.38], [0.02, -2.03, 0.63], [0.48, 0.63, -1.91]]}]}, "ground_state": {"method": "r²SCAN+U", "program": "dft", "energy_above_hull_meV_per_atom": 0, "magnetic_order": "ferromagnetic", "kind_of_order_is_decided_in_this_method": false}, "notes_on_the_results": {"notes": ["The remaining notes are on the crystal's structure and ground state.", "The magnetic order is undecided, since the lowest states are too close to rank with confidence.", "The gap depends on the order: in r²SCAN+U and on the same k-points, another state, with opposed spins and no net moment, has a gap that is 0.08 eV wider."]}, "run_times": {"this_property": ["HSE06 single point (11 atoms, 36 k-points, spin-polarised): 68 s on 16 vCPUs (Intel Xeon).", "HSE06 DFPT permittivity and Born charges with their ground state (11 atoms, 36 k-points, further k-points of its own for the field's response, spin-polarised): 3.4 min on 16 vCPUs (Intel Xeon).", "Together these used 73 vCPU-minutes."]}}